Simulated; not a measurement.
{"formula": "Ni5Al3", "space_group": "Cmmm", "property": "electric field gradients and quadrupole couplings", "method": {"name": "r²SCAN", "program": "our DFT code", "known_error": "In our tests on 74 crystals, 83 quadrupole couplings of various elements lay typically 10% from the measured ones, and within 25% four times in five, though small ones can be far off."}, "notes": ["The gradients are for atoms at rest. Vzz is the tensor's principal value of largest size. A coupling is the size of eQVzz/h, for the isotope's tabulated quadrupole moment Q (Stone, IAEA, INDC(NDS)-0833, 2021). A site's number counts its element's sites in the structure's order."], "caution": "Some of these results are doubtful; see the notes after them.", "values": {"sites": {"Ni1": {"Vzz_1e21_V_per_m2": 3.09, "asymmetry": 0.5, "isotope": "61Ni", "quadrupole_coupling_size_MHz": 12.1, "highest_NQR_line_MHz": 6.29}, "Ni2": {"Vzz_1e21_V_per_m2": -3.83, "asymmetry": 0.27, "isotope": "61Ni", "quadrupole_coupling_size_MHz": 15.0, "highest_NQR_line_MHz": 7.59}, "Ni3": {"Vzz_1e21_V_per_m2": -2.12, "asymmetry": 0.06, "isotope": "61Ni", "quadrupole_coupling_size_MHz": 8.32, "highest_NQR_line_MHz": 4.16}, "Al1": {"Vzz_1e21_V_per_m2": 1.73, "asymmetry": 0.01, "Vzz_axis": "along b", "isotope": "27Al", "quadrupole_coupling_size_MHz": 6.15, "highest_NQR_line_MHz": 1.84}, "Al2": {"Vzz_1e21_V_per_m2": -0.26, "asymmetry": 0.93, "Vzz_axis": "along c", "isotope": "27Al", "quadrupole_coupling_size_MHz": 0.917, "highest_NQR_line_MHz": 0.246}}}, "structure": {"cell": {"a": 6.593, "b": 7.385, "c": 3.726}, "sites": [["Ni", "2a", 0, 0, 0], ["Ni", "4e", 0.25, 0.25, 0], ["Ni", "4h", 0.2765, 0, 0.5], ["Al", "2b", 0.5, 0, 0], ["Al", "4j", 0, 0.2206, 0.5]], "relaxed_in": "r²SCAN", "starting_structure": "a calculated one from the Materials Project"}, "ground_state": {"method": "r²SCAN", "program": "our DFT code", "energy_above_hull_meV_per_atom": 0, "magnetic_order": "none"}, "notes_on_the_results": {"notes": ["By Löwdin's projections, Al1's p orbital along the axis of Vzz holds 0.76 electrons, and the two across it 0.90 each on average; Al2's p orbital along the axis of Vzz holds 0.84 electrons, and the two across it 0.82 each on average. These counts move charge from anions to cations, so they compare only between sites with like neighbours, and to about 0.03 electron. So small an imbalance says little about the gradient.", "The gradient at Ni1, Ni2 and Ni3 is less sure than the known error says. In our repeats of gradients over 0.3 × 10²¹ V/m² that passed our other checks, our DFT code's and VASP's sizes differed by over a quarter at 17 of 48 sites of Ni and 12 of 44 of Ir, against 4% of all others.", "At Ni1, Ni2 and Ni3, a coarser mesh of k-points may change the gradient by up to a quarter, or by 0.04 × 10²¹ V/m² where it is small.", "Where the asymmetry is near 1, Vzz's sign and axis say little."]}, "run_times": {"this_property": ["Our DFT code, r²SCAN single point with electric field gradients, 2 runs (8 atoms): 15 s (2,016 k-points) and 18 s (4,312 k-points) on 16 vCPUs (AMD EPYC).", "Our DFT code, r²SCAN single point (8 atoms, 1,000 k-points): 17 s on 4 vCPUs (AMD EPYC).", "Together these used 9.9 vCPU-minutes."]}}